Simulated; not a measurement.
{"formula": "Li2PtH2", "space_group": "Immm", "property": "Bader charges", "method": {"name": "r²SCAN, with Bader's analysis of the density", "program": "our DFT code", "known_error": "In our tests on over 100 crystals, our DFT code's and VASP's mean charges of an element differed by 0.01 e in the median, and by about 0.3 e at most, in perchlorates, where our DFT code's match a calculation with all the electrons."}, "notes": ["A Bader charge is not an oxidation state: in a salt it's usually smaller, and in an alloy it also counts how the atoms share the space.", "Our own script averages the atoms' charges, and gives any maximum of the density on a bond between two like atoms of a non-metal or metalloid to those atoms.", "Electrons between the atoms, as in an electride, count as an atom's unless the density has a maximum there.", "The values leave out spin–orbit coupling."], "structure": {"cell": {"a": 3.02, "b": 3.241, "c": 10.052}, "sites": [["Li", "4i", 0, 0, 0.3619], ["Pt", "2a", 0, 0, 0], ["H", "4i", 0, 0, 0.1641]], "relaxed_in": "r²SCAN", "starting_structure": "a calculated one from the Materials Project"}, "values": {"mean_charges_e": {"Li": 0.87, "Pt": -0.83, "H": -0.46}, "mean_basin_volumes_Å3": {"Li": 3.3, "Pt": 24.3, "H": 9.1}}, "ground_state": {"method": "r²SCAN", "program": "our DFT code", "energy_above_hull_meV_per_atom": 0, "magnetic_order": "none"}, "run_times": {"this_property": ["Our DFT code, r²SCAN single point with Bader charges (5 atoms, 1,875 k-points): 12 s on 4 vCPUs (AMD EPYC)."]}}